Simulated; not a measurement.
{"formula": "PrAl3(BO3)4", "space_group": "C2/c", "property": "band gap under pressure", "method": {"name": "r²SCAN, from cells of slightly less and more volume with the shape and atoms relaxed, at 0 K", "program": "our DFT code", "known_error": "In our tests of r²SCAN on nine mostly stiff crystals without moments, the gap's dE/d ln V was on average 1.0 eV from the measured one and its dE/dP 7 meV per GPa, though a soft crystal's error per GPa can be many times that; none of those tests used our PAW files with 4f in the core."}, "notes": ["With 4f held in the core, the band edges are those of the other electrons, and the real crystal may have a 4f level between them.", "The remaining notes are on the crystal's structure and ground state.", "Pr is calculated as trivalent, with its 4f electrons held in the core, so their moment and levels are left out. Its PAW file is pslibrary's, regenerated with an added f projector that was set by agreement with VASP.", "Pr's filled 4f level can really lie above the anions' bands, and narrow the gap greatly.", "The gap in r²SCAN is usually too narrow, unless a real 4f level lies inside it."], "values": {"gap_slope_with_pressure_meV_per_GPa": 6.2, "gap_slope_with_log_volume_eV": -1.16, "least_direct_gap_slope_with_log_volume_eV": -1.16, "hydrostatic_bulk_modulus_GPa": 187}, "structure": {"cell": {"a": 7.282, "b": 9.377, "c": 11.157, "beta": 103.49}, "sites": [["Pr", "4e", 0, 0.0379, 0.25], ["Al", "4e", 0, 0.5899, 0.25], ["Al", "8f", 0.0556, 0.251, 0.5286], ["B", "8f", 0.1925, 0.3159, 0.2222], ["B", "8f", 0.2478, 0.4709, 0.9938], ["O", "8f", 0.0614, 0.2454, 0.1365], ["O", "8f", 0.0941, 0.3982, 0.9252], ["O", "8f", 0.0964, 0.0999, 0.9402], ["O", "8f", 0.1604, 0.2622, 0.7055], ["O", "8f", 0.1861, 0.4584, 0.2432], ["O", "8f", 0.2489, 0.1189, 0.4958]], "relaxed_in": "r²SCAN", "starting_structure": "a calculated one from the Materials Project"}, "ground_state": {"method": "r²SCAN", "program": "our DFT code", "energy_above_hull_meV_per_atom": 0, "band_gap_eV": 5.64, "magnetic_order_without_4f_moments": "none"}, "notes_on_the_results": {"notes": ["With 2% less and more volume (steps of 0.02 in ln V), and the shape and atoms relaxed, the pressure changes by +3.90 and −3.60 GPa, which is a bulk modulus of 187 GPa. Each 1% of volume changes a by 0.39%, b by 0.20% and c by 0.49%, and the angles too.", "The r²SCAN gap changes by +19 meV when squeezed and by −27 meV when stretched, so dE/d ln V is −1.16 eV and dE/dP is 6.2 meV per GPa.", "The gap stays direct, so the least direct gap has nearly the same slope."]}, "run_times": {"this_property": ["Our DFT code, r²SCAN relaxation in a fixed cell, 7 runs (40 atoms, 120 k-points): from 23 s (3 steps) to 47 s (5 steps) on 16 vCPUs (AMD EPYC), summing to 3.7 min.", "Our DFT code, r²SCAN single point with band energies, 3 runs (40 atoms, bands at 28 k-points): from 9 s (30 k-points) to 11 s (24 k-points) on 16 vCPUs (AMD EPYC), summing to 30 s.", "Together these used 67 vCPU-minutes."]}}